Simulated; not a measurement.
{"formula": "Mo3Se4S2", "space_group": "P3m1", "property": "Seebeck coefficient against doping and temperature", "of": {"carriers": "holes"}, "method": {"name": "Boltzmann equation at a constant relaxation time, on HSE06's bands with spin–orbit coupling, as our own script fitted them to its levels and r²SCAN's", "program": "The DFT code and BoltzTraP2 26.3.1", "known_error": "In our tests on 16 doped crystals with gaps under 1 eV in r²SCAN, it missed 66 measured coefficients by 20 μV/K in the median, and nine in ten by under 70."}, "notes": ["BoltzTraP2 interpolated the bands from 91 k-points that symmetry leaves distinct, and misses further points near the edges by about 5 meV.", "Each mass is that of one parabolic band with as many holes and the same conductivity or Seebeck coefficient. Those are of the holes alone, and count the undoped crystal's own among them.", "While one sign of carrier conducts, the coefficient depends on how the relaxation time changes with energy, and not on its length. The second set of values has scattering in proportion to the density of states, which in doped crystals missed measurements by more, nearly always falling short, and sometimes had the wrong sign.", "Doping only moves the Fermi level in the static crystal's bands, which is crude at 10²¹ per cm³. Phonon drag and polarons are left out, and whether the crystal can be so doped or so heated isn't calculated."], "caution": "Some of these results are doubtful; see the notes after them.", "structure": {"cell": {"a": 3.258, "c": 19.924}, "sites": [["Mo", "1a", 0, 0, 0], ["Mo", "1a", 0, 0, 0.3496], ["Mo", "1b", "1/3", "2/3", 0.6691], ["Se", "1a", 0, 0, 0.5852], ["Se", "1a", 0, 0, 0.7532], ["Se", "1b", "1/3", "2/3", 0.084], ["Se", "1b", "1/3", "2/3", 0.916], ["S", "1b", "1/3", "2/3", 0.2729], ["S", "1b", "1/3", "2/3", 0.4265]], "relaxed_in": "r²SCAN+rVV10", "starting_structure": "a calculated one from the Alexandria database"}, "values": {"net_doping_per_cm3": [1e+18, 1e+19, 1e+20, 1e+21], "seebeck_coefficient_microvolt_per_K": {"300 K": [565, 367, 175, 39], "600 K": [633, 439, 243, 84], "900 K": [138, 469, 292, 123]}, "seebeck_coefficient_with_scattering_by_density_of_states_microvolt_per_K": {"300 K": [514, 321, 152, 8], "600 K": [592, 406, 213, 33], "900 K": [-230, 389, 247, 62]}, "seebeck_coefficient_by_axis_microvolt_per_K": {"a": {"300 K": [572, 374, 180, 36], "600 K": [635, 441, 244, 81], "900 K": [128, 468, 291, 120]}, "c": {"300 K": [473, 275, 77, 186], "600 K": [574, 377, 197, 179], "900 K": [655, 496, 315, 181]}}, "conductivity_over_relaxation_time_1e18_per_ohm_m_s": {"300 K": [0.027, 0.27, 2.7, 22], "600 K": [0.025, 0.25, 2.5, 21], "900 K": [0.058, 0.24, 2.3, 20]}, "conductivity_over_relaxation_time_by_axis_1e18_per_ohm_m_s": {"a": {"300 K": [0.038, 0.38, 3.9, 32], "600 K": [0.037, 0.37, 3.6, 31], "900 K": [0.085, 0.35, 3.3, 29]}, "c": {"300 K": [0.0059, 0.056, 0.36, 1.4], "600 K": [0.0027, 0.027, 0.22, 2.1], "900 K": [0.0033, 0.022, 0.21, 2.3]}}, "undoped_seebeck_coefficient_microvolt_per_K": {"600 K": -248, "900 K": -164}, "undoped_seebeck_coefficient_with_scattering_by_density_of_states_microvolt_per_K": {"600 K": -569, "900 K": -409}, "undoped_seebeck_coefficient_by_axis_microvolt_per_K": {"a": {"600 K": -261, "900 K": -173}, "c": {"600 K": 862, "900 K": 695}}, "undoped_conductivity_over_relaxation_time_1e18_per_ohm_m_s": {"600 K": 0.0026, "900 K": 0.06}, "undoped_conductivity_over_relaxation_time_by_axis_1e18_per_ohm_m_s": {"a": {"600 K": 0.0039, "900 K": 0.089}, "c": {"600 K": 9.3e-05, "900 K": 0.0019}}, "undoped_carriers_of_each_sign_per_cm3": {"600 K": 3.4e+16, "900 K": 8.4e+17}, "fermi_level_below_the_valence_band_top_eV": {"300 K": [-0.1, -0.04, 0.03, 0.22], "600 K": [-0.26, -0.14, -0.01, 0.21], "900 K": [-0.41, -0.26, -0.07, 0.19]}, "conductivity_mass_in_electron_masses": {"300 K": [1.0, 1.0, 1.0, 1.3], "600 K": [1.1, 1.1, 1.1, 1.3], "900 K": [1.2, 1.2, 1.2, 1.4]}, "seebeck_mass_in_electron_masses": {"300 K": [1.7, 1.7, 1.7, 1.3], "600 K": [1.5, 1.5, 1.5, 1.5], "900 K": [1.5, 1.5, 1.5, 1.5]}, "highest_power_factor_over_relaxation_time_1e10_W_per_m_K2_s": {"300 K": 8.3, "600 K": 17, "900 K": 30}, "doping_at_that_power_factor_per_cm3": {"300 K": 1e+20, "600 K": 3e+20, "900 K": 1e+21}, "seebeck_coefficient_at_that_power_factor_microvolt_per_K": {"300 K": 163, "600 K": 162, "900 K": 123}, "gap_of_these_bands_eV": 0.83}, "ground_state": {"method": "r²SCAN+rVV10", "program": "dft", "energy_above_hull_meV_per_atom": 20, "magnetic_order": "none"}, "notes_on_the_results": {"notes": ["The bands are r²SCAN's, corrected by a fit to HSE06's own levels at 35 k-points. Near the edges the fit misses a point that is left out of it by about 4 meV, on average.", "The bands have a gap of 0.83 eV, against a gap of 0.53 eV in r²SCAN with spin–orbit coupling. HSE06 was made self-consistent on a thin k-mesh, which can widen a narrow gap by about 0.05 eV.", "Within 0.3 eV of their top, the valence bands have maxima at A (one valley), at H (2 valleys, in one spin–orbit branch, 0.02 eV lower), at H (2 valleys, in one spin–orbit branch, 0.04 eV lower), at Γ (one valley, 0.22 eV lower) and further off at other points. Valleys with a barrier of under 15 meV between them count as one. Where the coupling parts the spins, a valley that is named for a point may lie beside it.", "In so long a cell, one of the valleys that are listed at Γ and A may be only another's fold along c.", "The undoped crystal's own electrons and holes change the coefficient by 10 μV/K or more up to 10¹⁹ per cm³ at 900 K, and the second set's often at heavier doping and lower temperature too. Those values hang on the gap, and on giving electrons and holes the same relaxation time.", "The undoped values hang on the gap, and the coefficient above all on the assumption that electrons and holes have the same relaxation time. At 600 K they hold only for a perfect crystal, since a real one's defects can outnumber so few carriers. At 300 K the gap is too wide for the sums to give them.", "The values without an axis are for grains of all orientations side by side. It can conduct under 5% as well along c as it does at best, so the coefficient there is of little use, and a few carriers of the other sign can set it.", "The highest power factor is sought among the dopings of 10¹⁷ to 10²¹ per cm³ that give the coefficient the carriers' own sign, and leave the Fermi level within 0.5 eV of the gap. At 900 K it is still rising at one of those limits.", "The remaining notes are on the crystal's structure and ground state.", "The crystal lies 20 meV per atom above another structure of this formula, one from our own calculations in space group Cmcm.", "At its size, the gap in r²SCAN+rVV10 is typically 20 to 40% too narrow, by our tests, and can be under half the real one."]}, "run_times": {"this_property": ["r²SCAN single point, 2 runs (9 atoms): 12 s (98 k-points) and 15 s (288 k-points) on 4 vCPUs (AMD EPYC).", "r²SCAN single point with band energies, 3 runs (9 atoms, 144 k-points): from 11 s (bands at 9 k-points) to 27 s (bands at 105 k-points) on 4 vCPUs (AMD EPYC), summing to 55 s.", "r²SCAN+SOC single point with band energies, 5 runs (9 atoms, 144 k-points): from 12 s (bands at 5 k-points) to 24 s (bands at 55 k-points) on 16 vCPUs (AMD EPYC), summing to 76 s.", "Gaussian-process model of a hybrid's correction to the bands, 3 runs: 1 s each on 4 vCPUs (Intel Xeon), summing to 3 s.", "HSE06+SOC single point with band energies, 2 runs (9 atoms, 25 k-points, light settings): 2.6 min (bands at 12 k-points) and 4.5 min (bands at 18 k-points) on 16 vCPUs (AMD EPYC).", "BoltzTraP2, band interpolation and Boltzmann transport (9 atoms, 14 bands, 91 irreducible k-points): 5 s on 4 vCPUs (Intel Xeon).", "BoltzTraP2, band interpolation and search for valleys (9 atoms, 14 bands, 91 irreducible k-points): 3 s on 4 vCPUs (Intel Xeon).", "Together these used 2.3 vCPU-hours."]}}